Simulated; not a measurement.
{"formula": "HgCd3S4", "space_group": "P-43m", "property": "point defect", "of": {"defect": "Li on Cd's site"}, "method": {"name": "HSE06 supercell at one k-point, with the atoms held where r²SCAN+rVV10 left them after a search in PBEsol, and corrected for its size", "program": "VASP 6.6.1, with our DFT code for the band gap and the permittivities, and pydefect 0.10.1 for the correction", "known_error": "Only two deep acceptors' levels were checked, which were 0.06 and 0.13 eV deeper than measured."}, "notes": ["Charges from +1 to −1 were calculated, in a supercell of 48 atoms whose images lie 10.2 Å apart. There, at one mean-value k-point, away from Γ, VASP relaxed ten defect structures with PBEsol, and then, with r²SCAN+rVV10, the best at each charge that the defect held. A relaxation stops, often at its first step in the second functional, once it is predicted to gain under 4 meV more in the first or 8 meV in the second, and that gain is counted. One that runs out of steps may have up to 50 meV left. The size correction (after Kumagai and Oba) uses a static permittivity of 11.4.", "VASP then ran HSE06 on four of the defect's structures and on the perfect cell, with the atoms held. Those are the states that were stable in r²SCAN or might become so, and the hybrid hasn't tested any other charge. The valence-band top is the perfect cell's highest level, moved by r²SCAN's step from its k-point to the true top, and the gap of 1.7 eV is HSE06's by our DFT code. These values leave out spin–orbit coupling, which hardly changes the ground state's gap.", "This Li has no valence electron left to give once the defect's charge is −1, so at +1 the further holes are on the host's atoms. Only the nearest neighbours are listed, so longer bonds may be left out.", "The remaining notes are on the crystal's structure and ground state.", "Without spin–orbit coupling, a narrow gap in r²SCAN+rVV10 of a compound of Sb, Te, Hg or Tl can be too wide as well as too narrow."], "values": {"host_band_gap_eV": 1.66, "stable_charges": [1, -1], "transition_levels": [{"charges": "+1/-1", "above_valence_band_eV": 0.5, "below_conduction_band_eV": 1.16}]}, "structure": {"cell": {"a": 5.861}, "sites": [["Hg", "1a", 0, 0, 0], ["Cd", "3c", 0, 0.5, 0.5], ["S", "4e", 0.2518, 0.2518, 0.2518]], "relaxed_in": "r²SCAN+rVV10", "starting_structure": "a calculated one from the Alexandria database"}, "ground_state": {"method": "r²SCAN+rVV10", "program": "our DFT code", "energy_above_hull_meV_per_atom": 15, "magnetic_order": "none"}, "notes_on_the_results": {"notes": ["As the Fermi level rises through the gap, the defect's charge goes from +1 to −1. (+1/−1) lies 0.50 eV above the valence-band top and 1.16 eV below the conduction-band bottom. It takes more than one electron at once (negative U), and there the charge 0 lies 0.42 eV higher by a hydrogen-like estimate.", "Counting from the valence-band top, the study from r²SCAN+rVV10's energies, in the same gap, has (+1/−1) at 0.33 eV.", "At a charge of −1, it has 4 S at 2.43 Å, where Cd had 4 S at 2.53 Å. At a charge of +1, it has 4 S at 2.31 to 2.43 Å, where Cd had 4 S at 2.53 Å, and lies 0.4 Å off the site, and 2 S atoms have moved 1.0 to 1.1 Å off their sites, and two S have formed a bond of 2.11 Å."]}, "run_times": {"this_property": ["Our DFT code, r²SCAN single point, 2 runs (8 atoms): 5 s (54 k-points) and 10 s (256 k-points) on 4 vCPUs (AMD EPYC).", "Our DFT code, r²SCAN single point with band energies, 3 runs (8 atoms): from 6 s (5×5×5 k-mesh, bands at 4 k-points) to 8 s (54 k-points, bands at 19 k-points) on 4 vCPUs (AMD EPYC), summing to 21 s.", "Our DFT code, HSE06 single point (8 atoms, 5×5×5 k-mesh): 24 s on 16 vCPUs (AMD EPYC).", "Our DFT code, r²SCAN DFPT Γ-point phonons, permittivity and Born charges with their ground state (8 atoms, 108 k-points, 500-point k-mesh for the density and further k-points of its own for the field's response): 48 s on 16 vCPUs (AMD EPYC).", "pydefect, finite-size charge corrections, 15 runs: 2 to 4 s each on 4 vCPUs, summing to 34 s.", "Its runs, timed or not, include those on the perfect crystal, and the semilocal search for the defect's structures."]}}